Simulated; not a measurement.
{"series": "Responses to fields and strains: ZrO2 with 2n Y on cation sites and n anion vacancies, in a cell of 32 formula units, as a (001) film at 0% strain", "what_changes": "the number n", "about": "These values are gathered from the members' own records, and the series may have further members that aren't given here. A pair of members is compared in the methods that have both. The methods disagree on it if two put it in opposite orders, each by more than any stated margin, and it's otherwise too close to tell if one is within that margin. Signs are counted likewise. A percentage is null where the mean size is within the margin. Agreement between methods doesn't show that they're right.", "quantities": [{"quantity": "the polar phase's static permittivity normal to the film", "methods_and_checks": ["DFT, for one domain at 0 K, from structures that the learned potential PET-MAD proposed. Each functional has its own relaxations. Against measurements, the static permittivity of stress-free cells in r²SCAN+rVV10 had errors of −31 to +145% (8 values) in HfO2 and its alloys and −11 to +27% (6 values) in ZrO2 and its alloys."], "agreement": {"margin": 0.3, "all methods": {"on_each_pair's_order": {"agree": 3, "disagree": 0}}, "r²SCAN against r²SCAN+rVV10": {"on_each_pair's_order": {"agree": 3, "disagree": 0}, "mean_difference": 0.4, "mean_absolute_difference_as_percent_of_the_mean_size": 2.3}, "PBEsol against r²SCAN+rVV10": {"on_each_pair's_order": {"agree": 3, "disagree": 0}, "mean_difference": 0.5, "mean_absolute_difference_as_percent_of_the_mean_size": 1.7}, "LDA against r²SCAN+rVV10": {"on_each_pair's_order": {"agree": 3, "disagree": 0}, "mean_difference": 1.77, "mean_absolute_difference_as_percent_of_the_mean_size": 10.3}}}, {"quantity": "the polar phase's e33, in C/m²", "methods_and_checks": ["DFT, for one domain at 0 K, from structures that the learned potential PET-MAD proposed. Each functional has its own relaxations. Signs are for an axis along the polarisation, as counted from the fluorite structure. This quantity wasn't checked against measurements in HfO2 or ZrO2."]}, {"quantity": "the polar phase's d33 with its plane clamped, in pm/V", "methods_and_checks": ["DFT, for one domain at 0 K, from structures that the learned potential PET-MAD proposed. Each functional has its own relaxations. Signs are for an axis along the polarisation, as counted from the fluorite structure. This quantity wasn't checked against measurements in HfO2 or ZrO2."]}, {"quantity": "the tetragonal phase's static permittivity normal to the film, with its fourfold axis in the film's plane"}, {"quantity": "the monoclinic phase's static permittivity normal to the film, with its long axis (when stress-free) along the film's normal and its twofold axis in the film's plane", "methods_and_checks": ["DFT, for one domain at 0 K, from structures that the learned potential PET-MAD proposed. Each functional has its own relaxations. Against measurements, the static permittivity of stress-free cells in r²SCAN+rVV10 had errors of −31 to +145% (8 values) in HfO2 and its alloys and −11 to +27% (6 values) in ZrO2 and its alloys."], "agreement": {"margin": 0.2, "all methods": {"on_each_pair's_order": {"agree": 2, "disagree": 0, "too_close_to_tell": 1}}, "r²SCAN against r²SCAN+rVV10": {"on_each_pair's_order": {"agree": 2, "disagree": 0, "too_close_to_tell": 1}, "mean_difference": 0.467, "mean_absolute_difference_as_percent_of_the_mean_size": 2.8}, "PBEsol against r²SCAN+rVV10": {"on_each_pair's_order": {"agree": 2, "disagree": 0, "too_close_to_tell": 1}, "mean_difference": 0.667, "mean_absolute_difference_as_percent_of_the_mean_size": 4.0}, "LDA against r²SCAN+rVV10": {"on_each_pair's_order": {"agree": 2, "disagree": 0, "too_close_to_tell": 1}, "mean_difference": -0.333, "mean_absolute_difference_as_percent_of_the_mean_size": 2.0}}}]}